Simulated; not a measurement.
{"formula": "Sr3Rh2O7", "space_group": "I4/mmm", "property": "band gap", "method": {"name": "HSE06, without phonons or spin–orbit coupling", "program": "dft", "known_error": "In our tests HSE06 and r²SCAN disagreed on which magnets are half-metals, as on Co₂MnSi and Co₂FeSi, and we have no test of one spin's gap against measurement."}, "notes": ["HSE06 exaggerates a metal's splitting of the spins, and can make a half-metal of one that really has no such gap, or no moments.", "The calculation keeps the crystal's symmetry, so it could miss a gap that needs orbitals or charges to order, or atoms to pair.", "Spin–orbit coupling, which is left out, can open a gap in a partly filled 4d or 5d shell.", "An atomic sphere holds only a third to three quarters of a 4d or 5d ion's spin.", "The remaining notes are on the crystal's structure and ground state.", "Without a U, r²SCAN can turn an insulating oxide or halide with moments into a metal.", "r²SCAN can give a metal moments that are too large, or that the real one lacks, and can choose the wrong order."], "caution": "The crystal's structure or ground state is in some doubt; see the notes after the results.", "structure": {"cell": {"a": 3.902, "c": 20.579}, "sites": [["Sr", "2a", 0, 0, 0], ["Sr", "4e", 0, 0, 0.1846], ["Rh", "4e", 0, 0, 0.4007], ["O", "2b", 0, 0, 0.5], ["O", "4e", 0, 0, 0.3032], ["O", "8g", 0, 0.5, 0.0974]], "relaxed_in": "r²SCAN", "starting_structure": "a calculated one from the Alexandria database"}, "values": {"band_gap_eV": 0.0, "gap_of_one_spin_eV": 0.63, "sizes_of_the_largest_moments_within_atomic_spheres_μB": {"Rh": 0.53, "O": 0.16}}, "ground_state": {"method": "r²SCAN", "program": "dft", "energy_above_hull_meV_per_atom": 36, "band_gap_eV": 0.0, "magnetic_order": "ferromagnetic", "kind_of_order_is_decided_in_this_method": false}, "notes_on_the_results": {"notes": ["It is a half-metal in HSE06: the majority spin has a gap of 0.63 eV, with the Fermi level about 0.3 eV above the gap's lower edge.", "In r²SCAN it isn't a half-metal.", "The remaining notes are on the crystal's structure and ground state.", "Another structure of this formula, one from the Materials Project in space group Ccce, lies 27 meV per atom below the crystal.", "The magnetic order is undecided, since the lowest states are too close to rank with confidence.", "The ground state leaves out spin–orbit coupling, which is strong on Rh, and can change or remove the moments, and with them the order and any gap."]}, "run_times": {"this_property": ["HSE06 single point with band energies (12 atoms, 147 k-points, bands at 10 k-points, spin-polarised): 64 s on 16 vCPUs (AMD EPYC).", "PBEsol+U single point, 6 runs (12 atoms, 25 k-points, spin-polarised): 6 to 11 s each on 4 vCPUs (AMD EPYC), summing to 48 s.", "PBEsol+U search for the lowest filling of the orbitals (12 atoms, 25 k-points, spin-polarised, light settings): 2.2 min on 4 vCPUs (AMD EPYC).", "HSE06 single point with band energies (12 atoms, 147 k-points, bands at 10 k-points, spin-polarised): 5.2 min on 16 vCPUs (AMD EPYC).", "Together these used 1.9 vCPU-hours."]}}